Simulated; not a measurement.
{"formula": "LaRhAl5", "space_group": "P4/mmm", "property": "Bader charges", "method": {"name": "r²SCAN, with Bader's analysis of the density", "program": "our DFT code", "known_error": "In our tests on over 100 crystals, our DFT code's and VASP's mean charges of an element differed by 0.01 e in the median, and by about 0.3 e at most, in perchlorates, where our DFT code's match a calculation with all the electrons."}, "notes": ["Sites are numbered by element in the order of the structure's list, and are given only where an element's atoms differ by 0.05 e or more.", "A Bader charge is not an oxidation state: in a salt it's usually smaller, and in an alloy it also counts how the atoms share the space.", "Our own script averages the atoms' charges, and gives any maximum of the density on a bond between two like atoms of a non-metal or metalloid to those atoms.", "Electrons between the atoms, as in an electride, count as an atom's unless the density has a maximum there."], "values": {"mean_charges_e": {"La": 0.95, "Rh": -4.18, "Al": 0.65}, "charges_of_unlike_sites_e": {"Al1": -0.42, "Al2": 0.91}, "mean_basin_volumes_Å3": {"La": 21.6, "Rh": 37.0, "Al": 15.3}}, "structure": {"cell": {"a": 4.361, "c": 7.111}, "sites": [["La", "1a", 0, 0, 0], ["Rh", "1b", 0, 0, 0.5], ["Al", "1c", 0.5, 0.5, 0], ["Al", "4i", 0, 0.5, 0.3128]], "relaxed_in": "r²SCAN", "starting_structure": "a calculated one from the Alexandria database"}, "ground_state": {"method": "r²SCAN", "program": "our DFT code", "energy_above_hull_meV_per_atom": 86, "magnetic_order": "none"}, "run_times": {"this_property": ["Our DFT code, r²SCAN single point with Bader charges (7 atoms, 640 k-points): 13 s on 4 vCPUs (AMD EPYC)."]}}